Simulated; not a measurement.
{"formula": "AgScO2", "space_group": "R-3m", "property": "phonon spectrum", "method": {"name": "harmonic phonons by finite displacements in r²SCAN", "program": "The DFT code for the forces and phonopy 4.13 for the interpolation, with our own scripts for the force constants and sums", "known_error": "In our tests of r²SCAN on insulators without moments, the highest optical frequency at Γ, without any longitudinal shift, was typically 1.3% from the measured one (91 crystals) and the entropy at 298 K 1.2% (62), with nine in ten within about 6 and 4%, but one soft polar mode was 30% too low."}, "notes": ["The force constants are from frozen waves at 8 distinct wavevectors, on a superlattice that is at least 12 Å across.", "The LO–TO splitting is from Born charges and ε∞ found by perturbation theory with r²SCAN.", "The optical frequencies at Γ are without the shift of the longitudinal modes.", "The sums over the modes are given whether or not the crystal survives to each temperature, and leave out anharmonicity and thermal expansion.", "An instability between the calculated wavevectors could be missed, as could a weak one to a uniform strain.", "The Debye temperature is that of a Debye spectrum with the same mean frequency, and can lie far from the usual one, which rests on the sound waves.", "The dispersion's lines are in the reciprocal axes of the conventional cell, and run from Γ up to the wave that doubles the primitive cell. A point with * is interpolated, which is least sure for the lowest branches, and can make a real mode imaginary. At ζ = 0 the longitudinal modes have their shift for that direction.", "Wavevectors q are in the reciprocal axes of the conventional cell.", "The remaining notes are on the crystal's structure and ground state.", "r²SCAN puts Cu's and Ag's filled d levels too high, so such a compound's gap is typically 0.8 to 1.5 eV too narrow, and can close."], "structure": {"cell": {"a": 3.204, "c": 18.604}, "sites": [["Ag", "3a", 0, 0, 0], ["Sc", "3b", 0, 0, 0.5], ["O", "6c", 0, 0, 0.1116]], "relaxed_in": "r²SCAN", "starting_structure": "a calculated one from the Materials Project"}, "values": {"has_imaginary_modes": false, "highest_frequency_cm-1": 689, "optical_frequencies_at_gamma_cm-1": [93, 93, 310, 344, 344, 389, 389, 540, 640], "highest_longitudinal_frequency_at_gamma_cm-1": 689, "frequencies_at_zone_boundary_cm-1": {"q = (0, 0, 3/2)": [36, 36, 62, 62, 177, 238, 334, 334, 399, 399, 663, 674], "q = (0, 1/2, 1)": [66, 68, 122, 184, 213, 361, 376, 379, 443, 460, 562, 563], "q = (1/2, 0, 1/2)": [66, 75, 157, 159, 211, 356, 368, 374, 449, 487, 527, 584]}, "dispersion_cm-1": {"(ζ, 0, 0)": {"ζ = 0": [0, 0, 0, 93, 93, 310, 344, 389, 389, 540, 551, 640], "ζ = 3/8*": [64, 72, 101, 196, 215, 349, 365, 376, 398, 504, 545, 588], "ζ = 3/4": [63, 66, 134, 152, 228, 270, 347, 384, 391, 489, 548, 636], "ζ = 9/8*": [56, 60, 101, 121, 157, 260, 338, 391, 395, 431, 606, 659], "ζ = 3/2": [66, 68, 122, 184, 213, 361, 376, 379, 443, 460, 562, 563]}, "(ζ, ζ, 0)": {"ζ = 0": [0, 0, 0, 93, 93, 310, 344, 389, 389, 540, 551, 640], "ζ = 1/6*": [60, 70, 73, 191, 249, 292, 363, 381, 385, 521, 542, 601], "ζ = 1/4": [65, 73, 113, 188, 276, 363, 367, 391, 392, 500, 550, 559], "ζ = 1/3*": [67, 71, 142, 152, 350, 354, 358, 389, 399, 515, 517, 557], "ζ = 1/2": [66, 68, 122, 184, 213, 361, 376, 379, 443, 460, 562, 563]}, "(0, 0, ζ)": {"ζ = 0": [0, 0, 0, 93, 93, 312, 344, 344, 389, 389, 640, 689], "ζ = 3/8*": [10, 10, 54, 90, 90, 305, 342, 342, 391, 391, 643, 688], "ζ = 3/4*": [20, 20, 81, 81, 105, 286, 339, 339, 394, 394, 649, 684], "ζ = 9/8*": [30, 30, 69, 69, 151, 258, 335, 335, 398, 398, 658, 678], "ζ = 3/2": [36, 36, 62, 62, 177, 238, 334, 334, 399, 399, 663, 674]}}, "density_of_states": {"bin_width_cm-1": 40, "percent_of_modes": [0, 17, 3, 7, 6, 5, 3, 2, 8, 20, 3, 1, 7, 8, 5, 3, 1, 0]}, "mean_frequency_cm-1": 313, "mean_frequency_by_element_cm-1": {"Ag": 108, "Sc": 274, "O": 435}, "debye_temperature_of_the_mean_frequency_K": 601, "widest_gap_cm-1": 0, "zero_point_energy_meV_per_atom": 58.2, "vibrational_free_energy_meV_per_atom": {"50 K": 58, "100 K": 55, "200 K": 43, "298 K": 23, "600 K": -76, "1000 K": -265}, "vibrational_entropy_J_per_K_mol_atoms": {"50 K": 2.7, "100 K": 7.3, "200 K": 16.0, "298 K": 23.3, "600 K": 38.8, "1000 K": 51.0}, "isochoric_heat_capacity_J_per_K_mol_atoms": {"50 K": 4.6, "100 K": 9.1, "200 K": 16.3, "298 K": 20.0, "600 K": 23.5, "1000 K": 24.4}, "isochoric_specific_heat_at_298_K_J_per_g_K": 0.433, "mean_on_site_force_constant_N_per_m": {"Ag": 129, "Sc": 238, "O": 192}, "rms_displacement_along_one_axis_at_298_K_Å": {"Ag": 0.111, "Sc": 0.075, "O": 0.078}, "rms_displacement_along_one_axis_at_0_K_Å": {"Ag": 0.044, "Sc": 0.042, "O": 0.053}, "rms_displacement_by_axis_at_298_K_Å": {"Ag": {"c": 0.071, "perpendicular to c": 0.126}, "Sc": {"c": 0.09, "perpendicular to c": 0.066}, "O": {"c": 0.076, "perpendicular to c": 0.08}}}, "ground_state": {"method": "r²SCAN", "program": "dft", "energy_above_hull_meV_per_atom": 0, "magnetic_order": "none"}, "notes_on_the_results": {"notes": ["The zone's boundary is listed only where a wave doubles the cell. The softest mode there has 60% of its kinetic energy on Sc and 40% on O, and moves the atoms mostly perpendicular to c.", "The spectrum has no gap wider than 6 cm⁻¹."]}, "run_times": {"this_property": ["r²SCAN single point, 19 runs: from 9 s (4 atoms, 512 k-points) to 32 s (8 atoms, 256 k-points) on 4 vCPUs (AMD EPYC), summing to 7.5 min.", "r²SCAN single point, 15 runs (16 atoms, 128 k-points): 14 to 18 s each on 16 vCPUs (AMD EPYC), summing to 4.0 min.", "r²SCAN DFPT permittivity and Born charges with their ground state (4 atoms, 196 k-points, further k-points of its own for the field's response): 12 s on 4 vCPUs (AMD EPYC).", "phonopy, phonon spectrum and thermal properties from given force constants (4 atoms): 2 s on 4 vCPUs (Intel Xeon).", "phonopy, phonon density of states from given force constants (4 atoms): 2 s on 4 vCPUs (Intel Xeon).", "phonopy, phonon dispersion from given force constants (4 atoms): 1 s on 4 vCPUs (Intel Xeon).", "Together these used 96 vCPU-minutes."]}}